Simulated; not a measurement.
{"series": "Ions by the loss of NMe3 from M(CO)3(NMe3), in the gas", "what_changes": "the central atom, M", "about": "These values are gathered from the members' own records, and the series may have further members that aren't given here. A pair of members is compared in the methods that have both. The methods disagree on it if two put it in opposite orders, each by more than any stated margin, and it's otherwise too close to tell if one is within that margin. Signs are counted likewise. A percentage is null where the mean size is within the margin. Agreement between methods doesn't show that they're right.", "quantities": [{"quantity": "the threshold at 0 K of dissociative ionisation, in eV", "methods_and_checks": ["A threshold is the least energy that an electron has to bring for the parts at rest, with no barrier or resonance calculated, and a negative one means that the step gives out energy. Single points in PySCF, in a triple-zeta basis with diffuse functions (quadruple zeta for CCSD(T)), on ωB97X-D3(BJ) structures, with a shared spin–orbit shift and, unless the value is vertical, zero-point energy. A member may never have been made. Each ion has the lowest form that any start reached. Other isomers weren't searched for, and may lie lower. The check that follows covers only the members that are marked as within it. On 16 measured thresholds of dissociative ionisation (of halomethanes, three hydrides and three carbonyls), ωB97M-V is off by a mean of 0.25 eV (2.1%), which passes the limit of 3% that was set beforehand, as do its trends."], "members": [{"member": "e⁻ + Fe(CO)3(NMe3) → Fe(CO)3⁺ + NMe3 + 2 e⁻", "note": "ωB97M-V lies 0.39 eV outside the other functionals' range for this value, so the main value is unsure. In smaller compounds of transition metals where it did so, CCSD(T) usually lay towards the others. In the reference determinant of B2GP-PLYP-D3(BJ), Fe(CO)3(NMe3) is a mixture of spins (⟨S²⟩ is 2.84, against 2.00 for a pure triplet), which makes B2GP-PLYP-D3(BJ) less sure.", "ωB97M-V": 7.96, "PBE0-D3(BJ)": 8.42, "r²SCAN-D4": 9.33, "B2GP-PLYP-D3(BJ)": 8.35}, {"member": "e⁻ + Ru(CO)3(NMe3) → Ru(CO)3⁺ + NMe3 + 2 e⁻", "note": "ωB97M-V lies 0.36 eV outside the other functionals' range for this value, so the main value is unsure. In smaller compounds of transition metals where it did so, CCSD(T) usually lay towards the others.", "ωB97M-V": 8.68, "PBE0-D3(BJ)": 9.03, "r²SCAN-D4": 9.34, "B2GP-PLYP-D3(BJ)": 9.61}, {"member": "e⁻ + Ni(CO)3(NMe3) → Ni(CO)3⁺ + NMe3 + 2 e⁻", "note": "ωB97M-V lies 0.31 eV outside the other functionals' range for this value, so the main value is unsure. In smaller compounds of transition metals where it did so, CCSD(T) usually lay towards the others. The double hybrid lies 1.23 eV outside the other functionals' range for this value. Either side may be wrong, as where one determinant describes a species badly.", "ωB97M-V": 8.25, "PBE0-D3(BJ)": 8.57, "r²SCAN-D4": 9.59, "B2GP-PLYP-D3(BJ)": 10.82}, {"member": "e⁻ + Pt(CO)3(NMe3) → Pt(CO)3⁺ + NMe3 + 2 e⁻", "ωB97M-V": 8.78, "PBE0-D3(BJ)": 8.99, "r²SCAN-D4": 9.23, "B2GP-PLYP-D3(BJ)": 9.21}], "agreement": {"margin": 0.05, "all methods": {"on_each_member's_sign": {"agree": 4, "disagree": 0}, "on_each_pair's_order": {"agree": 1, "disagree": 4, "too_close_to_tell": 1}}, "PBE0-D3(BJ) against ωB97M-V": {"on_each_member's_sign": {"agree": 4, "disagree": 0}, "on_each_pair's_order": {"agree": 5, "disagree": 0, "too_close_to_tell": 1}, "mean_difference": 0.335, "mean_absolute_difference_as_percent_of_the_mean_size": 4.0, "mean_absolute_difference_in_changes_between_members_as_percent_of_their_mean_size": 27.0}, "r²SCAN-D4 against ωB97M-V": {"on_each_member's_sign": {"agree": 4, "disagree": 0}, "on_each_pair's_order": {"agree": 1, "disagree": 4, "too_close_to_tell": 1}, "mean_difference": 0.955, "mean_absolute_difference_as_percent_of_the_mean_size": 11.3, "mean_absolute_difference_in_changes_between_members_as_percent_of_their_mean_size": 119.0}, "B2GP-PLYP-D3(BJ) against ωB97M-V": {"on_each_member's_sign": {"agree": 4, "disagree": 0}, "on_each_pair's_order": {"agree": 3, "disagree": 3}, "mean_difference": 1.08, "mean_absolute_difference_as_percent_of_the_mean_size": 12.8, "mean_absolute_difference_in_changes_between_members_as_percent_of_their_mean_size": 243.6}}}, {"quantity": "the threshold at 0 K of dissociative attachment, with the electron on what remains, in eV", "methods_and_checks": ["A threshold is the least energy that an electron has to bring for the parts at rest, with no barrier or resonance calculated, and a negative one means that the step gives out energy. Single points in PySCF, in a triple-zeta basis with diffuse functions (quadruple zeta for CCSD(T)), on ωB97X-D3(BJ) structures, with a shared spin–orbit shift and, unless the value is vertical, zero-point energy. A member may never have been made. Each ion has the lowest form that any start reached. Other isomers weren't searched for, and may lie lower. Thresholds of attachment aren't checked against measurements."], "members": [{"member": "e⁻ + Fe(CO)3(NMe3) → Fe(CO)3⁻ + NMe3", "note": "The methods disagree on the spin of Fe(CO)3⁻: the quartet is lower in B2GP-PLYP-D3(BJ), by up to 0.21 eV. The relaxed Fe(CO)3⁻ is taken as the doublet in every method. In the reference determinant of B2GP-PLYP-D3(BJ), Fe(CO)3(NMe3) is a mixture of spins (⟨S²⟩ is 2.84, against 2.00 for a pure triplet), which makes B2GP-PLYP-D3(BJ) less sure. Its own record has more doubts.", "ωB97M-V": -0.02, "PBE0-D3(BJ)": -0.21, "r²SCAN-D4": -0.42, "B2GP-PLYP-D3(BJ)": -0.44}, {"member": "e⁻ + Ru(CO)3(NMe3) → Ru(CO)3⁻ + NMe3", "ωB97M-V": -0.06, "PBE0-D3(BJ)": -0.25, "r²SCAN-D4": -0.35, "B2GP-PLYP-D3(BJ)": -0.18}, {"member": "e⁻ + Ni(CO)3(NMe3) → Ni(CO)3⁻ + NMe3", "note": "In the reference determinant of B2GP-PLYP-D3(BJ), Ni(CO)3⁻ is a mixture of spins (⟨S²⟩ is 0.99, against 0.75 for a pure doublet), which makes B2GP-PLYP-D3(BJ) less sure.", "ωB97M-V": -0.2, "PBE0-D3(BJ)": -0.49, "r²SCAN-D4": -0.53, "B2GP-PLYP-D3(BJ)": 0.38}, {"member": "e⁻ + Pt(CO)3(NMe3) → Pt(CO)3⁻ + NMe3", "ωB97M-V": -0.74, "PBE0-D3(BJ)": -1.01, "r²SCAN-D4": -1.11, "B2GP-PLYP-D3(BJ)": -0.77}], "agreement": {"margin": 0.05, "all methods": {"on_each_member's_sign": {"agree": 2, "disagree": 1, "too_close_to_tell": 1}, "on_each_pair's_order": {"agree": 3, "disagree": 2, "too_close_to_tell": 1}}, "PBE0-D3(BJ) against ωB97M-V": {"on_each_member's_sign": {"agree": 3, "disagree": 0, "too_close_to_tell": 1}, "on_each_pair's_order": {"agree": 5, "disagree": 0, "too_close_to_tell": 1}, "mean_difference": -0.235, "mean_absolute_difference_as_percent_of_the_mean_size": 92.2, "mean_absolute_difference_in_changes_between_members_as_percent_of_their_mean_size": 16.5}, "r²SCAN-D4 against ωB97M-V": {"on_each_member's_sign": {"agree": 3, "disagree": 0, "too_close_to_tell": 1}, "on_each_pair's_order": {"agree": 5, "disagree": 0, "too_close_to_tell": 1}, "mean_difference": -0.348, "mean_absolute_difference_as_percent_of_the_mean_size": 136.3, "mean_absolute_difference_in_changes_between_members_as_percent_of_their_mean_size": 16.1}, "B2GP-PLYP-D3(BJ) against ωB97M-V": {"on_each_member's_sign": {"agree": 2, "disagree": 1, "too_close_to_tell": 1}, "on_each_pair's_order": {"agree": 3, "disagree": 2, "too_close_to_tell": 1}, "mean_difference": 0.0025, "mean_absolute_difference_as_percent_of_the_mean_size": 112.7, "mean_absolute_difference_in_changes_between_members_as_percent_of_their_mean_size": 134.3}}}]}